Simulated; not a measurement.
{"formula": "C7H14N4O5S", "space_group": "P1", "property": "band gap under pressure", "method": {"name": "r²SCAN+rVV10, from cells of slightly less and more volume with the shape and atoms relaxed, at 0 K", "program": "dft", "known_error": "In our tests of r²SCAN on nine mostly stiff crystals without moments, the gap's dE/d ln V was on average 1.0 eV from the measured one and its dE/dP 7 meV per GPa, though a soft crystal's error per GPa can be many times that."}, "notes": ["Its molecules, chains or layers are only weakly bound to one another, so the modulus, and any slope per GPa, is rough.", "The remaining notes are on the crystal's structure and ground state.", "In a crystal of molecules, the gap in r²SCAN+rVV10 was typically 35 to 45% narrower than by G₀W₀ in our tests."], "caution": "Some of these results are doubtful; see the notes after them.", "values": {"gap_slope_with_pressure_meV_per_GPa": -28.0, "gap_slope_with_log_volume_eV": 0.65, "least_direct_gap_slope_with_log_volume_eV": 0.51, "hydrostatic_bulk_modulus_GPa": 23.2}, "structure": {"cell": {"a": 4.76, "b": 5.269, "c": 10.508, "alpha": 101.94, "beta": 92.39, "gamma": 89.27}, "sites": [["C", "1a", 0, 0, 0], ["C", "1a", 0.0091, 0.9647, 0.2392], ["C", "1a", 0.1944, 0.1923, 0.2931], ["C", "1a", 0.493, 0.4402, 0.4336], ["C", "1a", 0.8118, 0.0533, 0.8874], ["C", "1a", 0.8287, 0.9901, 0.1186], ["C", "1a", 0.9757, 0.0722, 0.7691], ["H", "1a", 0.0937, 0.8937, 0.7351], ["H", "1a", 0.0848, 0.4397, 0.8372], ["H", "1a", 0.1439, 0.7929, 0.212], ["H", "1a", 0.154, 0.1563, 0.0264], ["H", "1a", 0.2434, 0.2035, 0.5943], ["H", "1a", 0.3208, 0.7633, 1.004], ["H", "1a", 0.4458, 0.9695, 0.517], ["H", "1a", 0.4898, 0.287, 0.8803], ["H", "1a", 0.5779, 0.6627, 0.2953], ["H", "1a", 0.6611, 0.8932, 0.8577], ["H", "1a", 0.6988, 0.1642, 0.1408], ["H", "1a", 0.7339, 0.6211, 0.0421], ["H", "1a", 0.827, 0.1022, 0.6912], ["H", "1a", 0.9407, 0.925, 0.416], ["O", "1a", 0.1375, 0.7578, 0.9569], ["O", "1a", 0.1753, 0.2788, 0.7946], ["O", "1a", 0.6396, 0.7752, 0.0909], ["O", "1a", 0.6669, 0.2908, 0.9327], ["O", "1a", 0.8241, 0.9254, 0.3363], ["N", "1a", 0.2698, 0.0792, 0.5067], ["N", "1a", 0.2798, 0.368, 0.2326], ["N", "1a", 0.3171, 0.2301, 0.4158], ["N", "1a", 0.4617, 0.5181, 0.3198], ["S", "1a", 0.6906, 0.5651, 0.5661]], "relaxed_in": "r²SCAN+rVV10", "starting_structure": "a measured one from the Crystallography Open Database"}, "ground_state": {"method": "r²SCAN+rVV10", "program": "dft", "energy_above_hull_meV_per_atom": 248, "band_gap_eV": 4.0, "magnetic_order": "none"}, "notes_on_the_results": {"notes": ["With 2% less and more volume (steps of 0.02 in ln V), and the shape and atoms relaxed, the pressure changes by +0.50 and −0.42 GPa, which is a bulk modulus of 23.2 GPa. Each 1% of volume changes a by 0.39%, b by 0.24% and c by 0.37%, and the angles too.", "The r²SCAN+rVV10 gap changes by −13 meV when squeezed and by +13 meV when stretched, so dE/d ln V is 0.65 eV and dE/dP is −28.0 meV per GPa.", "The least direct gap changes by −11 meV when squeezed and by +10 meV when stretched, so its dE/d ln V is 0.51 eV and its dE/dP is −22.1 meV per GPa.", "A slope of under 1 eV in the volume is within the method's error, so even its sign is unsure."]}, "run_times": {"this_property": ["r²SCAN+rVV10 relaxation in a fixed cell, 9 runs (31 atoms, 144 k-points): from 27 s (1 step) to 2.0 min (9 steps) on 16 vCPUs, summing to 10 min.", "r²SCAN+rVV10 single point with band energies, 3 runs (31 atoms, 40 k-points, bands at 59 k-points): 12 to 16 s each on 16 vCPUs (Intel Xeon), summing to 41 s.", "Together these used 2.9 vCPU-hours."]}}